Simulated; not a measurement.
{"formula": "Sc5SnGe2", "space_group": "I4/mcm", "property": "orbital make-up of the electronic states", "method": {"name": "r²SCAN, with Löwdin's projections of the states", "program": "our DFT code", "known_error": "In our tests on 61 crystals, our DFT code and VASP agreed within 0.05 eV on a centre and 1 point on a share nine times in ten, but another choice of orbitals often changes a share by 10 to 60% of itself, and typically moves a centre by 0.1 eV, or by 0.3 for an early metal's d and 0.7 for a metal's p."}, "notes": ["Our DFT code projects the states on free atoms' orbitals, made orthogonal by Löwdin's method, and our own script averages over energy, so counts and shares are approximate.", "A shell's centre is the mean energy of the middle 80% of its filled states, over all its element's atoms, and its marks are the means around their 10% and 90% points. Its count includes its share of the bonds, so a formally empty shell has one too.", "Energies are from the Fermi level, and states are counted down to −17 eV. A shell may have gaps between its marks, so its centre is a mean and needn't be a level. Weight in a distant band can pull a mark far out, and the centre too.", "Densities of states are of both spins, and are converged to about 5%, except beside narrow peaks and in dips. Those at the Fermi level are averaged over about 0.1 eV, so beside a steep edge they take in its tail.", "The rest of the states lies in shells that aren't named, such as most elements' outer s, or in no orbital, as between the atoms. Most metals' empty p shells aren't projected on, so their neighbours' counts and shares take in part of that weight.", "The d shell of Sc is wide enough to take in part of the neighbours' states, so its weight in the filled states and at the Fermi level can be too high.", "These states are calculated without spin–orbit coupling, which would split Sn 5p."], "caution": "The crystal's structure or ground state is in some doubt; see the notes after the results.", "structure": {"cell": {"a": 7.35, "c": 12.674}, "sites": [["Sc", "4c", 0, 0, 0], ["Sc", "16l", 0.1557, 0.6557, 0.1425], ["Sn", "4a", 0, 0, 0.25], ["Ge", "8h", 0.3531, 0.8531, 0]], "relaxed_in": "r²SCAN", "starting_structure": "a calculated one from the Alexandria database"}, "values": {"filled_shells": {"Sc 3d": {"electrons_per_atom": 1.8, "centre_eV": -1.67, "lower_mark_eV": -5.3, "upper_mark_eV": -0.2}, "Sn 5s": {"electrons_per_atom": 1.4, "centre_eV": -7.84, "lower_mark_eV": -8.3, "upper_mark_eV": -6.1}, "Sn 5p": {"electrons_per_atom": 3.5, "centre_eV": -2.42, "lower_mark_eV": -4.0, "upper_mark_eV": -1.2}, "Ge 4s": {"electrons_per_atom": 1.4, "centre_eV": -8.78, "lower_mark_eV": -9.9, "upper_mark_eV": -6.2}, "Ge 4p": {"electrons_per_atom": 3.4, "centre_eV": -2.61, "lower_mark_eV": -4.4, "upper_mark_eV": -1.1}}, "states_at_the_fermi_level_per_eV_per_atom": 0.74, "mean_states_per_eV_per_atom_in_ranges_from_the_fermi_level": {"−1.5 to 0 eV": 0.57, "−0.3 to 0 eV": 0.65, "0 to 0.3 eV": 0.94, "0 to 1.5 eV": 0.86}, "shares_at_the_fermi_level_percent": {"Sc 3d": 85, "Ge 4p": 5, "Sn 5p": 1, "the rest": 8}, "states_at_the_fermi_level_per_eV_per_atom_of_its_element": {"Sc 3d": 1.0, "Sn 5s": 0.006, "Sn 5p": 0.068, "Ge 4s": 0.007, "Ge 4p": 0.15}}, "ground_state": {"method": "r²SCAN", "program": "our DFT code", "energy_above_hull_meV_per_atom": 46, "magnetic_order": "ferromagnetic"}, "notes_on_the_results": {"notes": ["Within 1.5 eV of the Fermi level the density of states, per eV and atom and averaged over about 0.1 eV, is highest (1.34) at +0.40 eV. It stays above half of that from −0.08 to +0.93 eV. Within 1.5 eV of the Fermi level it is lowest (0.32) at −0.70 eV.", "The remaining notes are on the crystal's structure and ground state.", "DFT often gives a metal weak moments that the real one lacks, so this one's may not be real."]}, "run_times": {"this_property": ["Our DFT code, r²SCAN single point with density of states (16 atoms, 6×6×6 k-mesh, 11×11×11 k-mesh for the density of states, spin-polarised): 79 s on 16 vCPUs (AMD EPYC)."]}}